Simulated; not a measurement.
{"material": "amorphous Ge₂₆Sb₁₇Se₅₇", "family": "selector and phase-change alloys", "design": {"base": "Se", "second": "Ge", "second_percent": 26, "third": "Sb", "third_percent": 17, "fourth": null, "fourth_percent": 0}, "nominal_atomic_percent": {"Ge": 26.0, "Sb": 17.0, "Se": 57.0}, "method": "One cell of this glass, which learned potentials quenched from the melt and DFT then relaxed. One cell's values scatter about the glass's. The melts were cooled under a load, which was chosen to bring six trial glasses near their measured densities. So fast a quench leaves more disorder than a real glass has, and the composition may really crystallise or unmix. VASP then calculated the cells in r²SCAN+rVV10 at one k-point, without spin. A cell counts as relaxed if no force is over 0.15 eV/Å. A learned potential proposes how the ions follow a strain or a field, and directions in which it slides are pinned. That can leave one cell's modulus a fifth too high. The moduli are Voigt's averages, an upper bound. Neighbours are counted within 0.4 Å of the sum of their covalent radii but not across four-membered rings, and their means are over the atoms. The mean bond length averages each kind of bond's median. The formation energy is from the elements' crystals and molecules, whose runs had their own cutoff and k-meshes, with no correction. The electrons' responses are plain r²SCAN's. The spectrum is of independent electrons on a finer mesh, with the empty bands raised by HSE06's shift. Tauc's line is fitted where α is 100,000 to 400,000 per cm. The index is at 1550 nm, from that spectrum alone. The index leaves out the defects' absorption, below the Tauc gap or under 0.25 eV in r²SCAN. A nearly gapless cell's index can be a fifth from the others'.", "check_against_measurements": {"summary": "Against measurements on chalcogenide films and glasses, this method's mean error, and its root-mean-square error in a change, were: density 3% low and 4% (32 cases, and 1 with no value); Young's modulus 14% low and 20% (32 cases); index 7% high and 11% (18 cases); dielectric constant κ 4% high and 24% (8 cases, and 2 with no value); Tauc gap 22% low and 29% (27 cases). Over amorphous materials of all sorts, they were 1% high and 2% for 50 bond lengths, and 1% high and 13% for 53 coordination numbers. Between like materials the Tauc gap did no better than predicting no change. There were too few cases to judge dielectric constant κ. No formation energy or thermal conductivity was compared.", "properties": {"density": {"bar": "met", "least_change_taken_as_resolved": "10%"}, "Young's modulus": {"bar": "missed, with an error in a change of 20%, against a bar of 13% and 44% for predicting no change", "least_change_taken_as_resolved": "22%"}, "refractive index": {"bar": "missed, with an error in a change of 11%, against a bar of 3.5% and 22% for predicting no change", "least_change_taken_as_resolved": "13%"}, "mean bond length": {"bar": "missed, with an error in a change of 2.7% among films, against a bar of 2% and 22% for predicting no change", "least_change_taken_as_resolved": "4%"}, "mean coordination number": {"bar": "missed, with an error in a change of 13% (15% among films), against a bar of 10% and 69% for predicting no change", "least_change_taken_as_resolved": "17%"}}, "failed": {"Tauc gap, between like materials": "an error in a change of 29%, against a bar of 9% and 24% for predicting no change"}}, "atoms_in_the_cell": {"Ge": 25, "Sb": 16, "Se": 55}, "density_g_per_cm3": 4.822, "youngs_modulus_gpa": 21.281, "mean_coordination": 2.688, "mean_bond_length_angstrom": 2.5, "formation_energy_ev_per_atom": -0.156, "static_dielectric_constant": 17.519, "refractive_index": 3.117, "tauc_gap_ev": 1.266, "bulk_modulus_gpa": 17.271, "shear_modulus_gpa": 8.219, "electronic_dielectric_constant": 9.123, "hse06_gap_between_levels_at_gamma_ev": 1.282, "failures": [], "structure_from_the_learned_potential": {"cubic_cell_side_angstrom": 14.097, "positions_angstrom": {"Ge": [[6.03, 8.718, 2.316], [11.382, 13.098, 12.755], [4.989, 12.727, 9.184], [14.087, 3.722, 6.752], [11.941, 13.677, 6.699], [8.303, 2.733, 13.404], [6.812, 1.263, 2.214], [11.804, 10.824, 4.297], [3.591, 1.832, 10.052], [1.45, 12.681, 7.489], [11.057, 5.725, 6.146], [4.046, 7.878, 5.903], [5.169, 12.583, 2.472], [14.039, 2.442, 4.588], [8.426, 0.064, 7.168], [6.864, 2.575, 9.346], [7.79, 8.946, 10.425], [5.957, 4.687, 3.366], [0.445, 11.945, 13.076], [13.35, 3.915, 9.485], [7.795, 5.574, 11.137], [9.005, 11.573, 11.595], [6.847, 11.837, 5.267], [5.569, 6.05, 13.791], [11.021, 6.344, 9.068]], "Sb": [[0.504, 8.801, 5.906], [9.274, 8.35, 2.875], [11.705, 1.159, 4.533], [7.016, 5.886, 7.503], [12.625, 6.53, 12.803], [4.782, 13.926, 13.275], [1.896, 11.369, 5.194], [3.717, 6.414, 10.901], [3.604, 2.369, 5.262], [10.995, 13.63, 2.307], [13.639, 5.901, 2.356], [2.337, 9.13, 13.6], [12.365, 0.92, 0.208], [0.903, 3.563, 12.91], [3.33, 9.674, 8.983], [9.193, 2.709, 4.483]], "Se": [[7.241, 12.986, 1.446], [2.163, 7.724, 4.236], [4.05, 4.555, 12.786], [2.664, 0.816, 12.066], [1.657, 4.087, 10.467], [2.725, 11.49, 12.515], [7.185, 2.085, 7.078], [11.83, 11.303, 6.637], [10.393, 7.752, 7.246], [5.002, 13.397, 4.666], [9.842, 5.263, 4.187], [0.491, 13.759, 0.532], [8.706, 13.634, 4.919], [8.713, 3.232, 10.679], [5.359, 7.956, 12.43], [5.963, 2.186, 14.032], [1.098, 11.001, 9.137], [9.453, 13.919, 11.622], [13.968, 9.866, 0.011], [3.348, 0.095, 7.943], [3.56, 13.977, 1.463], [13.863, 3.31, 2.33], [4.291, 10.332, 2.292], [13.144, 12.262, 3.023], [13.144, 12.502, 11.249], [7.781, 9.002, 0.785], [2.527, 7.45, 7.869], [9.627, 10.85, 3.376], [10.428, 0.311, 8.386], [7.887, 5.296, 13.726], [10.057, 6.712, 11.197], [5.368, 4.378, 9.08], [13.36, 5.787, 5.606], [9.758, 10.36, 9.741], [6.021, 0.618, 10.449], [12.444, 3.967, 12.296], [1.646, 0.836, 4.397], [2.331, 4.086, 6.8], [6.743, 11.003, 11.613], [9.214, 2.173, 1.91], [10.555, 4.243, 7.97], [13.899, 0.289, 7.864], [6.316, 8.248, 8.196], [4.013, 10.571, 6.513], [4.771, 6.649, 1.904], [12.648, 8.679, 4.024], [1.693, 8.063, 11.302], [10.328, 11.103, 13.563], [7.086, 8.313, 4.37], [3.795, 3.603, 2.982], [13.334, 6.385, 9.377], [11.391, 6.206, 1.002], [7.076, 12.288, 7.801], [5.193, 5.286, 5.661], [0.942, 6.026, 0.015]]}}, "structure_relaxed_by_dft": {"cubic_cell_side_angstrom": 14.081, "positions_angstrom": {"Ge": [[6.047, 8.705, 2.164], [11.345, 12.923, 12.778], [4.883, 12.844, 9.269], [14.059, 3.673, 6.755], [11.892, 13.682, 6.717], [8.336, 2.727, 13.362], [6.829, 1.346, 2.261], [11.767, 10.792, 4.283], [3.542, 2.006, 10.128], [1.468, 12.756, 7.436], [11.153, 5.781, 6.17], [4.078, 7.956, 5.813], [5.213, 12.602, 2.503], [13.972, 2.497, 4.54], [8.365, 0.035, 7.233], [6.881, 2.597, 9.374], [7.86, 8.832, 10.282], [5.832, 4.778, 3.282], [0.516, 11.933, 13.136], [13.086, 3.627, 9.277], [7.904, 5.608, 11.096], [8.964, 11.441, 11.574], [6.802, 11.795, 5.341], [5.502, 5.998, 13.618], [11.1, 6.349, 9.138]], "Sb": [[0.491, 8.904, 6.033], [9.306, 8.293, 2.678], [11.663, 1.186, 4.551], [7.049, 5.94, 7.418], [12.767, 6.462, 12.632], [4.909, 13.867, 13.243], [1.886, 11.38, 5.161], [3.462, 6.237, 10.78], [3.599, 2.434, 5.215], [10.936, 13.598, 2.376], [13.628, 5.995, 2.261], [2.435, 9.105, 13.538], [12.258, 0.819, 0.198], [0.786, 3.375, 13.118], [3.301, 9.72, 8.991], [9.19, 2.798, 4.533]], "Se": [[7.302, 13.035, 1.504], [2.101, 7.804, 4.282], [3.976, 4.443, 12.72], [2.789, 0.818, 12.113], [1.498, 3.732, 10.567], [2.768, 11.48, 12.464], [7.099, 2.051, 7.111], [11.837, 11.307, 6.619], [10.486, 7.788, 7.34], [5.015, 13.422, 4.693], [9.963, 5.292, 4.197], [0.502, 13.851, 0.507], [8.724, 13.546, 5.013], [8.786, 3.207, 10.689], [5.297, 7.775, 12.103], [5.999, 2.172, 14.003], [1.072, 11.051, 9.071], [9.401, 13.799, 11.696], [0.076, 9.899, 0.245], [3.303, 0.24, 7.981], [3.612, 13.941, 1.415], [13.341, 3.383, 2.357], [4.344, 10.349, 2.256], [13.113, 12.263, 3.024], [13.14, 12.341, 11.302], [7.793, 8.965, 0.618], [2.57, 7.501, 7.827], [9.597, 10.775, 3.34], [10.39, 0.296, 8.436], [7.834, 5.287, 13.686], [10.199, 6.738, 11.303], [5.454, 4.478, 9.092], [13.453, 5.808, 5.66], [9.787, 10.354, 9.662], [6.141, 0.638, 10.494], [12.355, 3.878, 12.548], [1.645, 0.944, 4.292], [2.321, 3.912, 6.979], [6.711, 10.813, 11.5], [9.215, 2.311, 1.951], [10.573, 4.256, 7.986], [13.856, 0.337, 7.867], [6.387, 8.334, 8.091], [3.994, 10.638, 6.535], [4.674, 6.721, 1.699], [12.626, 8.646, 4.134], [1.611, 8.093, 11.248], [10.256, 10.949, 13.576], [7.117, 8.156, 4.173], [3.574, 3.838, 3.025], [13.413, 6.111, 9.4], [11.488, 6.594, 0.854], [6.977, 12.271, 7.877], [5.186, 5.316, 5.644], [1.057, 5.885, 0.044]]}}, "run_times": ["melt and quench on a learned NEP in LAMMPS, and an anneal on PET-MAD-S 1.6, 6 runs (96 to 104 atoms): 801 to 1,024 s each on 4 vCPUs (AMD EPYC, Intel Xeon).", "r²SCAN+rVV10 relaxation in VASP, 6 runs (96 to 104 atoms): 418 to 2,261 s each on 16 vCPUs (AMD EPYC, Intel Xeon).", "r²SCAN response to a field in VASP, 4 runs (96 to 104 atoms): 1,197 to 3,010 s each on 16 vCPUs (AMD EPYC, Intel Xeon).", "r²SCAN+rVV10 force constants in VASP, 4 runs (96 to 104 atoms): 426 to 805 s each on 16 vCPUs (AMD EPYC, Intel Xeon).", "r²SCAN+rVV10 elastic constants in VASP, 6 runs (96 to 104 atoms): 668 to 1,481 s each on 16 vCPUs (AMD EPYC).", "HSE06 levels in VASP, 4 runs (96 to 104 atoms): 176 to 365 s each on 16 vCPUs (AMD EPYC, Intel Xeon).", "r²SCAN optical spectrum in VASP, 4 runs (96 to 104 atoms): 462 to 840 s each on 16 vCPUs (AMD EPYC)."]}